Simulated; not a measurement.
{"formula": "Na4SrCl6", "space_group": "Cmcm", "property": "Bader charges", "method": {"name": "r²SCAN, with Bader's analysis of the density", "program": "our DFT code", "known_error": "In our tests on over 100 crystals, our DFT code's and VASP's mean charges of an element differed by 0.01 e in the median, and by about 0.3 e at most, in perchlorates, where our DFT code's match a calculation with all the electrons."}, "notes": ["A Bader charge is not an oxidation state: in a salt it's usually smaller, and in an alloy it also counts how the atoms share the space.", "Our own script averages the atoms' charges, and gives any maximum of the density on a bond between two like atoms of a non-metal or metalloid to those atoms.", "The remaining notes are on the crystal's structure and ground state.", "The gap of a halide in r²SCAN is typically 25 to 35% too narrow, by our tests."], "values": {"mean_charges_e": {"Na": 0.88, "Sr": 1.64, "Cl": -0.86}, "mean_basin_volumes_Å3": {"Na": 9.1, "Sr": 18.9, "Cl": 34.2}}, "structure": {"cell": {"a": 4.003, "b": 13.054, "c": 19.936}, "sites": [["Na", "8f", 0, 0.0935, 0.1256], ["Na", "8f", 0, 0.3605, 0.0396], ["Sr", "4c", 0, 0.841, 0.25], ["Cl", "4a", 0, 0, 0], ["Cl", "4c", 0, 0.1823, 0.25], ["Cl", "8f", 0, 0.2701, 0.5882], ["Cl", "8f", 0, 0.4488, 0.164]], "relaxed_in": "r²SCAN", "starting_structure": "a calculated one from the Alexandria database"}, "ground_state": {"method": "r²SCAN", "program": "our DFT code", "energy_above_hull_meV_per_atom": 15, "magnetic_order": "none"}, "run_times": {"this_property": ["Our DFT code, r²SCAN single point with Bader charges (22 atoms, 80 k-points): 12 s on 16 vCPUs (Intel Xeon)."]}}